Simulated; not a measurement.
{"formula": "Cs3PbZn2F9", "space_group": "P-3m1", "property": "band gap", "method": {"name": "HSE06, without phonons or spin–orbit coupling, but for the values that name the coupling", "program": "dft", "known_error": "In our tests on ten halides of Tl or Pb, HSE06 without spin–orbit coupling missed the measured gap by 0.3 eV on average, either way."}, "notes": ["The change that spin–orbit coupling makes to the gap is from HSE06 made self-consistent with it.", "In our tests on five halides of Tl or Pb, HSE06's gap with the coupling was 0.4 to 1.0 eV narrower than the measured one."], "structure": {"cell": {"a": 6.202, "c": 7.662}, "sites": [["Cs", "1a", 0, 0, 0], ["Cs", "2d", "1/3", "2/3", 0.3271], ["Pb", "1b", 0, 0, 0.5], ["Zn", "2d", "1/3", "2/3", 0.851], ["F", "3e", 0.5, 0, 0], ["F", "6i", 0.1815, 0.8185, 0.6914]], "relaxed_in": "r²SCAN", "starting_structure": "a calculated one from the Alexandria database"}, "values": {"band_gap_eV": 5.63, "gap_type": "indirect", "valence_top_at": "H", "conduction_bottom_at": "A", "least_direct_gap_eV": 6.42, "least_direct_gap_at": "M", "band_gap_with_spin_orbit_eV": 5.09, "least_direct_gap_with_spin_orbit_eV": 5.69}, "ground_state": {"method": "r²SCAN", "program": "dft", "energy_above_hull_meV_per_atom": 17, "band_gap_eV": 4.55, "band_gap_with_spin_orbit_eV": 4.06, "magnetic_order": "none"}, "run_times": {"this_property": ["HSE06 single point with band energies, 2 runs (15 atoms, 18 k-points): 9 s (bands at 1 k-point) and 15 s (bands at 2 k-points) on 16 vCPUs (Intel Xeon).", "HSE06+SOC single point with band energies (15 atoms, 18 k-points, bands at 1 k-point): 1.7 min on 16 vCPUs (Intel Xeon).", "Together these used 33 vCPU-minutes."]}}